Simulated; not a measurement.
{"formula": "Sr6Y2Al4O15", "space_group": "C2", "property": "effective masses", "method": {"name": "r²SCAN without spin–orbit coupling or phonons, as the bare bands' conductivity masses, averaged over each edge's carriers at 300 K", "program": "The DFT code and BoltzTraP2 26.3.1"}, "notes": ["A carrier's mass is the harmonic mean over directions.", "The distance to the next band is the least at one k-point, among the states within 0.1 eV of the edge.", "A density-of-states mass gives the effective density of states at 300 K, and can lie under the conductivity mass where a band isn't parabolic.", "Coordinates of k are in the reciprocal axes of the conventional cell.", "The remaining notes are on the crystal's structure and ground state.", "The gap in r²SCAN is typically 20 to 30% too narrow, by our tests."], "caution": "Some of these results are doubtful; see the notes after them.", "structure": {"cell": {"a": 17.58, "b": 5.733, "c": 7.697, "beta": 90.75}, "sites": [["Sr", "2a", 0, 0, 0], ["Sr", "2b", 0, 0.9351, 0.5], ["Sr", "4c", 0.1591, 0.5644, 0.9671], ["Sr", "4c", 0.1733, 0.5451, 0.5042], ["Y", "4c", 0.157, 0.0404, 0.2463], ["Al", "4c", 0.0131, 0.5004, 0.2267], ["Al", "4c", 0.1907, 0.0521, 0.7561], ["O", "2a", 0, 0.5037, 0], ["O", "4c", 0.0432, 0.2159, 0.272], ["O", "4c", 0.0706, 0.6136, 0.6918], ["O", "4c", 0.0883, 0.7039, 0.2589], ["O", "4c", 0.1371, 0.0324, 0.9481], ["O", "4c", 0.1592, 0.0398, 0.5372], ["O", "4c", 0.2399, 0.3199, 0.7667], ["O", "4c", 0.2393, 0.3293, 0.2269]], "relaxed_in": "r²SCAN", "starting_structure": "a calculated one from the Materials Project"}, "values": {"electron_mass_mₑ": 0.45, "electron_masses_by_direction_mₑ": {"along b": 0.43, "at 27° from the normal to the ab plane": 0.45, "at 27° from a": 0.48}, "electron_density_of_states_mass_mₑ": 0.44, "effective_density_of_conduction_states_at_300_K_per_cm3": 7.4e+18, "conduction_bottom_at": "Γ", "distance_to_the_next_conduction_band_eV": 1.12, "hole_mass_mₑ": 8.6, "hole_masses_by_direction_mₑ": {"at 35° from the normal to the ab plane": 6.0, "along b": 7.9, "at 35° from a": 18}, "hole_density_of_states_mass_mₑ": 6.4, "effective_density_of_valence_states_at_300_K_per_cm3": 4.1e+20, "valence_top_at": "zone-boundary point k = (0, 0, 0.5)", "distance_to_the_next_valence_band_eV": 0.0}, "ground_state": {"method": "r²SCAN", "program": "dft", "energy_above_hull_meV_per_atom": 0, "magnetic_order": "none"}, "notes_on_the_results": {"on_the_method": {"known_error": "We have no test on bands as narrow as its holes', whose masses depend strongly on the functional, and whose real carriers often hop as small polarons, while in our tests the electrons' masses of 12 semiconductors were 8% off HSE06's."}}, "run_times": {"this_property": ["r²SCAN single point with band energies, 5 runs (27 atoms, 24 k-points): from 14 s (bands at 43 k-points) to 79 s (bands at 320 k-points) on 16 vCPUs (AMD EPYC), summing to 4.4 min.", "r²SCAN single point with band energies (27 atoms, 24 k-points, bands at 174 k-points): 7 s on one H100 GPU.", "BoltzTraP2, band interpolation and Boltzmann transport (27 atoms, 10 bands, 509 irreducible k-points): 16 s on 4 vCPUs (Intel Xeon).", "Together these used 72 vCPU-minutes and 7 s of an H100."]}}